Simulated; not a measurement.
{"formula": "SnO2", "space_group": "P4_2/mnm", "property": "point defect", "of": {"defect": "interstitial Zn"}, "method": {"name": "r²SCAN supercell at one k-point, searched from several starting structures in PBEsol, relaxed in VASP, given its energies by single points in our DFT code, corrected for its size, and set against HSE06's band edges, with VASP's changes of energy in a larger supercell of 144 atoms", "program": "VASP 6.6.1 for the supercells' structures, with our DFT code for their energies, our DFT code for the band edges and the permittivity, and pydefect 0.10.1 for the correction", "known_error": "This sort of defect wasn't checked systematically, but donors' levels deeper than 0.1 eV were 0.4 eV from measured ones on average, and anion vacancies' 0.6 eV; formation energies were 0.5 eV off for Schottky and Frenkel pairs, nearly all in halides, and a like calculation of neutral oxygen vacancies was 0.8 eV off; those tests had no larger supercell. All those tests but the oxygen vacancies' had VASP's energies for the supercells, and not our DFT code's. The cells weren't relaxed again in our DFT code, which would usually change the energies only slightly."}, "notes": ["Charges from +2 to 0 were calculated, in a supercell of 72 atoms whose images lie 9.5 Å apart. There, at one mean-value k-point, away from Γ, VASP relaxed eight defect structures with PBEsol, and then, with r²SCAN, the best at each charge that the defect held. A relaxation stops, often at its first step in the second functional, once it is predicted to gain under 4 meV more in the first or 8 meV in the second, and that gain is counted. One that runs out of steps may have up to 50 meV left. The size correction (after Kumagai and Oba) uses a static permittivity of 9.6 to 11.9 by axis.", "Only its likeliest places were calculated, so a lower one may have been missed. Only the nearest neighbours are listed, so longer bonds may be left out. HSE06 often makes so wide a gap too narrow, by a few tenths of an eV or, in the widest, by over 2 eV, so levels may lie further from one edge or both than is given, and one just inside the true gap may be missed. The edges' error also passes into the formation energies of charged states, and of those with a shallow or localised carrier.", "The remaining notes are on the crystal's structure and ground state.", "The gap of an oxide of Zn, Cd, In or tetravalent Sn in r²SCAN is often half the real one."], "caution": "Some of these results are doubtful; see the notes after them.", "structure": {"cell": {"a": 4.76, "c": 3.201}, "sites": [["Sn", "2a", 0, 0, 0], ["O", "4f", 0.3059, 0.3059, 0]], "relaxed_in": "r²SCAN", "starting_structure": "a measured one from the Crystallography Open Database"}, "values": {"host_band_gap_eV": 2.84, "stable_charges": [2, 1, 0], "further_charges_may_be_stable": true, "transition_levels": [{"charges": "+2/+1", "above_valence_band_eV": 2.74, "below_conduction_band_eV": 0.1, "kind": "shallow donor"}, {"charges": "+1/0", "above_valence_band_eV": 2.81, "below_conduction_band_eV": 0.02, "kind": "shallow donor"}], "formation_energy_with_fermi_level_at_valence_band_top_eV": {"+2": -3.42, "+1": -0.68, "0": 2.13}, "formation_energy_with_fermi_level_in_mid_gap_eV": -0.58, "growth_for_these_energies": {"favours_the_defect": "most", "chemical_potentials_from_elements_at_0_K_eV": {"Zn": -0.47}, "in_equilibrium_with": ["elemental Sn", "solid ZnO from the Materials Project"]}}, "ground_state": {"method": "r²SCAN", "program": "our DFT code", "energy_above_hull_meV_per_atom": 0, "magnetic_order": "none"}, "notes_on_the_results": {"notes": ["Aligned by the mean electrostatic potential, HSE06's valence-band top lies 0.90 eV below r²SCAN's, and its conduction-band bottom 0.15 eV above r²SCAN's, whose gap is 1.80 eV with the supercell's settings. These values leave out spin–orbit coupling, which hardly changes the ground state's gap. Unless it is said below, a deep level stays put while those edges move, so its depth changes by that edge's shift.", "The formation energies and levels are from single points in our DFT code with r²SCAN, at the same k-point, on the structures that VASP relaxed: the perfect cell's and the defect's at a charge of +2. The elements' energies are our DFT code's too, as the chemical potentials are. The structures, the spins, the orbitals that decide which states count, the band masses and the changes in the larger supercell are VASP's. So are r²SCAN's own gap and band edges above.", "With r²SCAN, VASP also relaxed the states that are stable or nearly so in a larger supercell, of 144 atoms whose images lie 13.5 Å apart, and corrected them likewise. That changed their energies by +0.03 eV at +2. The results include those changes, while the structures and any other state's energy are the first cell's. Counting from the valence-band top, the first cell alone gave (+2/+1) shallow, about 0.099 eV from the conduction-band bottom by a hydrogen-like model; (+1/0) shallow, about 0.025 eV from the conduction-band bottom by a hydrogen-like model.", "The level (+2/+1) is shallow: no deeper state of its electron was found by a search that began in PBEsol, and a hydrogen-like model with a calculated band mass of 0.22 free-electron masses binds it by roughly 0.099 eV. The level (+1/0) is shallow: no deeper state of its electron was found by a search that began in PBEsol, and a hydrogen-like model with a calculated band mass of 0.22 free-electron masses binds it by roughly 0.025 eV.", "At a charge of +2, it has 6 O at 1.90 to 2.22 Å.", "From its element at 0 K, whatever else that would form, it costs 0.47 eV less.", "No run was made at a negative charge, since the search stops where PBEsol shows no level of the defect's own for more electrons, so such a state isn't ruled out.", "O₂ is taken as no richer than at 1000 K and 1 bar, and all else is at 0 K. With the Fermi level less than 1.71 eV above the valence-band top its energy is below zero, so it would form until it had pushed the Fermi level back.", "The functionals r²SCAN, HSE06 and DD-RSH-CAM agree that this defect can turn positive (a donor level), and that it is stable at a charge of +2, +1 and 0. A level counts here however deep it is, and needn't dope the crystal. Further charges may be stable in each. Of the levels that can be compared, (+2/+1) differs most: r²SCAN, HSE06 and DD-RSH-CAM make it shallow by the same hydrogen-like model, and differ by 2% of the gap. These results aren't independent: each hybrid starts from r²SCAN's structures and spins and tries no other charge, and r²SCAN takes HSE06's band edges. The programs differ too, since r²SCAN's energies are our DFT code's and a hybrid's are VASP's, which can account for part of any disagreement."]}, "run_times": {"this_property": ["Our DFT code, r²SCAN single point, 3 runs: from 2 s (6 atoms, 175 k-points) to 25 s (73 atoms, 1 k-point, charged cell) on 4 vCPUs, summing to 40 s.", "Our DFT code, HSE06 single point (6 atoms, 175 k-points): 9 s on 16 vCPUs (AMD EPYC).", "Our DFT code, r²SCAN single point with band energies (6 atoms, 250 k-points, bands at 4 k-points): 5 s on 4 vCPUs (AMD EPYC).", "Our DFT code, r²SCAN DFPT Γ-point phonons, permittivity and Born charges with their ground state (6 atoms, 192 k-points, further k-points of its own for the field's response): 4 s on one H100 GPU.", "pydefect, finite-size charge corrections, 7 runs: 2 to 3 s each on 4 vCPUs, summing to 17 s.", "Its runs, timed or not, include those on the perfect crystal, and any on an element, but not those behind its hull of competing phases."]}}